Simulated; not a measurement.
{"material": "Bi(0001) on SiO₂(101) (α-cristobalite structure)", "family": "metal films on oxides and halides", "design": {"metal": "Bi(0001)", "substrate": "cristobalite-SiO2(101)"}, "interface": "Bi(0001) on SiO₂(101) (α-cristobalite structure)", "metal_structure": "α-arsenic", "model": "A clean film on a clean face, at 0 K. It is strained to a common cell with at least six of its atoms to a layer, and never to a smaller one or a multiple of that, even where the two lattices match, so it usually meets the face at many different sites. The work of adhesion is the work to part them, or twice the metal's surface energy if that is less. The contact angle follows from it by the Young–Dupré equation.", "method": "r²SCAN+rVV10 with PAW, in the DFT code. The learned potential PET-MAD searched for the face's reconstruction and the film's placing, and DFT relaxed the lowest that it found, with the ceramic's lower half held and the film's outer layers rigid. There is no dipole correction. The search had left different reconstructions on the slab's top and its underside, and the film was laid on each. The first is the top's, and the second is the underside's, copied to the top. The work is counted from the more stable interface, which is the second, to the lower of the two bare slabs and of the two free films. The structures, the distances and the work before the sides relax are that interface's. The ceramic's surface energy is that of a slab with the lower of those two reconstructions on both sides, by r²SCAN+rVV10, with its own PAW datasets and a smooth cutoff centred on 540 eV. Each material's crystal, the ceramic's surface energy and the metal's were calculated once beforehand, and aren't among this design's timed runs. The crystals are from the DFT code, and a surface energy whose method isn't given above is from the DFT code.", "check_against_measurements": {"summary": "The work of adhesion was compared with published wetting, mostly read at second hand (Harding 1970, Ogino 1973, Li 1992, Gladkikh 2015, and others). Nearly all is of liquid drops, whose works were divided by 0.78, the median ratio of the liquids' measured tensions to the calculated surface energies. On 46 pairs, changes were 0.73 J/m² off, against 0.84 for predicting none, but changes of substrate alone were no better than predicting none, and Fe, Co and Ni on silica came out about 1 J/m² too low. So the least change is supported only for a change of metal. A single contact angle, fitted to all pairs, does better, at 0.60. Pairs that reacted in the laboratory were left out, though some are allowed here, such as Ti on MgO. The angle was not scored, and the height and the barrier are unchecked. Three pairs that were found later, on Y₂O₃ and BaTiO₃, were missed by 0.4 to 0.6 J/m², and leave those figures nearly as they are. Only 16 of the listed crystals were compared, so the rest are unchecked, as are films of Sb, Bi and compounds.", "properties": {"work of adhesion": {"bar": "missed, with an error in a change of 0.73 J/m² where at most 0.45 was allowed, and 73% of signs right where 80% were needed", "least_change_taken_as_resolved": "0.8 J/m²"}}, "failed": {"a work of adhesion's change between two substrates": "an error in a change of 0.68 J/m², against a bar of 0.45 and 0.60 for predicting no change"}}, "warnings": ["There is no spin–orbit coupling, which weakens the bonds of metallic bismuth, and lowers the conduction edge of a compound of lead or bismuth."], "caution": "Some of these results are doubtful; see the notes after them.", "work_of_adhesion_J_per_m2": null, "work_to_part_J_per_m2": null, "work_to_part_before_sides_relax_J_per_m2": null, "work_to_part_by_PET_MAD_J_per_m2": null, "given_back_as_sides_relax_J_per_m2": null, "contact_angle_degrees": null, "metal_surface_energy_J_per_m2": 0.31, "ceramic_surface_energy_mean_of_both_faces_J_per_m2": 0.78, "first_layer_above_highest_ceramic_atom_angstrom": null, "first_layer_to_nearest_ceramic_atom": null, "in_the_top_angstrom_of_a_cell_of_the_bare_face": "1 O, for the reconstruction under the film", "area_angstrom2": 122.5, "film_principal_strains": [0.0952, -0.0975], "angle_as_laid_between_film_shortest_in_plane_bond_and_face_shortest_repeat_degrees": 0.0, "k_mesh": [5, 1, 1], "electron_barrier_with_HSE06_edges_eV": null, "ceramic_HSE06_gap_on_its_mesh_eV": 7.63, "barrier_range_over_the_middle_atoms_eV": null, "barrier_definition": "The bulk's HSE06 conduction edge, lined up on the electrostatic potential at the slab's middle atoms, less the slab's r²SCAN+rVV10 Fermi level. The range is the span of those atoms' line-ups. That span is between single sites of a thin, relaxed slab, and isn't the mean's error. In 173 test designs the innermost atoms alone moved the mean by at most about 0.25 eV.", "crystals": ["SiO₂ is indexed in P41212, with a = 4.897 Å, c = 6.746 Å, as DFT relaxed it. It started from the Crystallography Open Database's entry 9009686, which PET-MAD relaxed first.", "Bi is indexed in R-3m, with a = 4.521 Å, c = 12.034 Å, as DFT relaxed it. It started from the Crystallography Open Database's entry 9009658, which PET-MAD relaxed first."], "structure_relaxed_by_PET_MAD": {"cell_angstrom": [[0.0, 4.897, 0.0], [-25.007, 0.0, 0.0], [0.0, 0.0, 38.904]], "elements": ["O", "O", "O", "O", "O", "O", "Si", "Si", "Si", "O", "O", "O", "Si", "Si", "Si", "O", "O", "O", "O", "O", "O", "Si", "Si", "Si", "O", "O", "O", "Si", "Si", "Si", "O", "O", "O", "O", "O", "O", "O", "O", "O", "O", "O", "O", "Si", "Si", "Si", "O", "O", "O", "Si", "Si", "Si", "O", "O", "O", "O", "O", "O", "Si", "Si", "Si", "O", "O", "O", "Si", "Si", "Si", "O", "O", "O", "O", "O", "O", "O", "O", "O", "O", "O", "O", "Si", "Si", "Si", "O", "O", "O", "Si", "Si", "Si", "O", "O", "O", "O", "O", "O", "Si", "Si", "Si", "O", "O", "O", "Si", "Si", "Si", "O", "O", "O", "O", "O", "O", "O", "O", "O", "O", "O", "O", "Si", "Si", "Si", "O", "O", "O", "Si", "Si", "Si", "O", "O", "O", "O", "O", "O", "Si", "Si", "Si", "O", "O", "O", "Si", "Si", "Si", "O", "O", "O", "O", "O", "O", "Bi", "Bi", "Bi", "Bi", "Bi", "Bi", "Bi", "Bi", "Bi", "Bi", "Bi", "Bi", "Bi", "Bi", "Bi", "Bi", "Bi", "Bi", "Bi", "Bi", "Bi", "Bi", "Bi", "Bi", "Bi", "Bi", "Bi", "Bi", "Bi", "Bi", "Bi", "Bi", "Bi", "Bi", "Bi", "Bi", "Bi", "Bi", "Bi", "Bi", "Bi", "Bi"], "positions_angstrom": [[-5.527, 2.805, 5.5], [-13.863, 2.805, 5.5], [-22.199, 2.805, 5.5], [-24.411, 1.498, 6.55], [-7.74, 1.498, 6.55], [-16.076, 1.498, 6.55], [-0.417, 0.959, 7.697], [-8.752, 0.959, 7.697], [-17.088, 0.959, 7.697], [-0.844, 4.324, 7.425], [-9.18, 4.324, 7.425], [-17.515, 4.324, 7.425], [-4.929, 3.761, 6.72], [-13.265, 3.761, 6.72], [-21.601, 3.761, 6.72], [-5.401, 0.38, 6.678], [-13.737, 0.38, 6.678], [-22.073, 0.38, 6.678], [-5.673, 2.808, 7.857], [-14.009, 2.808, 7.857], [-22.345, 2.808, 7.857], [-6.161, 1.785, 6.639], [-14.497, 1.785, 6.639], [-22.833, 1.785, 6.639], [-1.748, 1.863, 7.692], [-10.084, 1.863, 7.692], [-18.42, 1.863, 7.692], [-2.122, 3.423, 7.845], [-10.458, 3.423, 7.845], [-18.794, 3.423, 7.845], [-3.333, 3.756, 6.838], [-11.669, 3.756, 6.838], [-20.004, 3.756, 6.838], [-7.99, 1.087, 9.103], [-16.326, 1.087, 9.103], [-24.662, 1.087, 9.103], [-2.543, 3.732, 9.364], [-10.878, 3.732, 9.364], [-19.214, 3.732, 9.364], [-5.753, 1.016, 10.438], [-14.089, 1.016, 10.438], [-22.424, 1.016, 10.438], [-7.338, 0.741, 10.53], [-15.674, 0.741, 10.53], [-24.01, 0.741, 10.53], [-7.6, 4.087, 10.88], [-15.935, 4.087, 10.88], [-24.271, 4.087, 10.88], [-2.906, 3.867, 10.928], [-11.242, 3.867, 10.928], [-19.578, 3.867, 10.928], [-3.278, 0.513, 11.217], [-11.613, 0.513, 11.217], [-19.949, 0.513, 11.217], [-4.184, 2.96, 11.312], [-12.52, 2.96, 11.312], [-20.856, 2.96, 11.312], [-4.594, 1.408, 11.488], [-12.93, 1.408, 11.488], [-21.266, 1.408, 11.488], [-8.035, 1.65, 11.67], [-16.37, 1.65, 11.67], [-24.706, 1.65, 11.67], [-0.061, 3.191, 11.965], [-8.396, 3.191, 11.965], [-16.732, 3.191, 11.965], [-1.648, 3.438, 11.833], [-9.984, 3.438, 11.833], [-18.319, 3.438, 11.833], [-5.127, 1.15, 12.998], [-13.466, 1.149, 12.997], [-21.797, 1.147, 12.999], [-7.96, 3.576, 13.472], [-16.298, 3.582, 13.471], [-24.632, 3.582, 13.471], [-3.054, 0.992, 14.622], [-11.385, 0.995, 14.609], [-19.728, 0.991, 14.628], [-4.645, 0.76, 14.478], [-12.976, 0.761, 14.476], [-21.317, 0.758, 14.48], [-4.987, 4.109, 14.787], [-13.317, 4.11, 14.788], [-21.659, 4.107, 14.793], [-0.148, 3.848, 14.969], [-8.479, 3.844, 14.972], [-16.815, 3.844, 14.973], [-0.543, 0.5, 15.188], [-8.876, 0.496, 15.184], [-17.216, 0.494, 15.198], [-1.451, 2.956, 15.317], [-9.78, 2.951, 15.326], [-18.117, 2.951, 15.323], [-1.82, 1.407, 15.561], [-10.154, 1.401, 15.557], [-18.492, 1.403, 15.568], [-5.424, 1.652, 15.581], [-13.752, 1.653, 15.581], [-22.102, 1.649, 15.579], [-5.701, 3.202, 15.914], [-14.033, 3.203, 15.913], [-22.38, 3.199, 15.914], [-7.283, 3.47, 15.991], [-15.617, 3.467, 15.986], [-23.962, 3.47, 15.99], [-2.21, 1.244, 17.126], [-10.554, 1.222, 17.117], [-18.887, 1.245, 17.133], [-5.081, 3.555, 17.364], [-13.42, 3.556, 17.365], [-21.77, 3.545, 17.37], [-1.447, 1.302, 19.672], [-9.785, 1.296, 19.659], [-18.132, 1.278, 19.683], [-2.644, 0.962, 18.638], [-10.983, 0.948, 18.632], [-19.325, 0.952, 18.642], [-3.015, 4.305, 18.842], [-11.351, 4.291, 18.847], [-19.693, 4.292, 18.833], [-6.944, 4.234, 19.827], [-15.286, 4.186, 19.84], [-23.612, 4.257, 19.832], [-7.436, 0.366, 18.627], [-15.798, 0.312, 18.64], [-24.099, 0.396, 18.634], [-7.729, 2.84, 19.816], [-16.048, 2.781, 19.847], [-24.417, 2.872, 19.833], [-8.189, 1.318, 19.753], [-16.535, 1.268, 19.772], [-24.859, 1.344, 19.76], [-3.924, 1.867, 19.056], [-12.265, 1.852, 19.042], [-20.606, 1.857, 19.06], [-4.344, 3.4, 18.774], [-12.681, 3.388, 18.773], [-21.023, 3.391, 18.774], [-5.371, 3.925, 19.928], [-13.707, 3.906, 19.931], [-22.043, 3.928, 19.93], [-7.566, 0.365, 20.982], [-15.919, 0.31, 20.996], [-24.226, 0.394, 20.988], [-29.032, 5.687, 23.412], [-25.476, 3.547, 23.47], [-21.848, 6.358, 23.417], [-18.292, 4.301, 23.477], [-14.734, 7.118, 23.512], [-11.16, 5.02, 23.456], [-32.625, 2.896, 23.527], [-30.069, 3.15, 25.041], [-26.546, 5.912, 25.054], [-22.935, 3.817, 25.008], [-19.378, 6.654, 25.072], [-15.804, 4.581, 25.1], [-12.206, 7.38, 25.078], [-33.689, 5.261, 25.109], [-30.881, 6.008, 27.78], [-27.309, 3.909, 27.78], [-23.736, 6.707, 27.78], [-20.164, 4.608, 27.78], [-16.591, 7.407, 27.78], [-13.019, 5.308, 27.78], [-9.446, 3.209, 27.78], [-28.499, 6.241, 29.392], [-24.927, 4.142, 29.392], [-21.354, 6.94, 29.392], [-17.782, 4.842, 29.392], [-14.21, 7.64, 29.392], [-10.637, 5.541, 29.392], [-32.072, 3.443, 29.392], [-29.69, 3.676, 31.791], [-26.118, 6.474, 31.791], [-22.545, 4.375, 31.791], [-18.973, 7.174, 31.791], [-15.4, 5.075, 31.791], [-11.828, 7.873, 31.791], [-33.263, 5.774, 31.791], [-30.881, 6.008, 33.404], [-27.309, 3.909, 33.404], [-23.736, 6.707, 33.404], [-20.164, 4.608, 33.404], [-16.591, 7.407, 33.404], [-13.019, 5.308, 33.404], [-9.446, 3.209, 33.404]]}, "structure_relaxed_by_DFT": {"cell_angstrom": [[0.0, 4.897, 0.0], [-25.007, 0.0, 0.0], [0.0, 0.0, 38.904]], "elements": ["O", "O", "O", "O", "O", "O", "Si", "Si", "Si", "O", "O", "O", "Si", "Si", "Si", "O", "O", "O", "O", "O", "O", "Si", "Si", "Si", "O", "O", "O", "Si", "Si", "Si", "O", "O", "O", "O", "O", "O", "O", "O", "O", "O", "O", "O", "Si", "Si", "Si", "O", "O", "O", "Si", "Si", "Si", "O", "O", "O", "O", "O", "O", "Si", "Si", "Si", "O", "O", "O", "Si", "Si", "Si", "O", "O", "O", "O", "O", "O", "O", "O", "O", "O", "O", "O", "Si", "Si", "Si", "O", "O", "O", "Si", "Si", "Si", "O", "O", "O", "O", "O", "O", "Si", "Si", "Si", "O", "O", "O", "Si", "Si", "Si", "O", "O", "O", "O", "O", "O", "O", "O", "O", "O", "O", "O", "Si", "Si", "Si", "O", "O", "O", "Si", "Si", "Si", "O", "O", "O", "O", "O", "O", "Si", "Si", "Si", "O", "O", "O", "Si", "Si", "Si", "O", "O", "O", "O", "O", "O", "Bi", "Bi", "Bi", "Bi", "Bi", "Bi", "Bi", "Bi", "Bi", "Bi", "Bi", "Bi", "Bi", "Bi", "Bi", "Bi", "Bi", "Bi", "Bi", "Bi", "Bi", "Bi", "Bi", "Bi", "Bi", "Bi", "Bi", "Bi", "Bi", "Bi", "Bi", "Bi", "Bi", "Bi", "Bi", "Bi", "Bi", "Bi", "Bi", "Bi", "Bi", "Bi"], "positions_angstrom": [[-5.527, 2.805, 5.5], [-13.863, 2.805, 5.5], [-22.199, 2.805, 5.5], [-24.411, 1.498, 6.55], [-7.74, 1.498, 6.55], [-16.076, 1.498, 6.55], [-0.417, 0.959, 7.697], [-8.752, 0.959, 7.697], [-17.088, 0.959, 7.697], [-0.844, 4.324, 7.425], [-9.18, 4.324, 7.425], [-17.515, 4.324, 7.425], [-4.929, 3.761, 6.72], [-13.265, 3.761, 6.72], [-21.601, 3.761, 6.72], [-5.401, 0.38, 6.678], [-13.737, 0.38, 6.678], [-22.073, 0.38, 6.678], [-5.673, 2.808, 7.857], [-14.009, 2.808, 7.857], [-22.345, 2.808, 7.857], [-6.161, 1.785, 6.639], [-14.497, 1.785, 6.639], [-22.833, 1.785, 6.639], [-1.748, 1.863, 7.692], [-10.084, 1.863, 7.692], [-18.42, 1.863, 7.692], [-2.122, 3.423, 7.845], [-10.458, 3.423, 7.845], [-18.794, 3.423, 7.845], [-3.333, 3.756, 6.838], [-11.669, 3.756, 6.838], [-20.004, 3.756, 6.838], [-7.99, 1.087, 9.103], [-16.326, 1.087, 9.103], [-24.662, 1.087, 9.103], [-2.543, 3.732, 9.364], [-10.878, 3.732, 9.364], [-19.214, 3.732, 9.364], [-5.753, 1.016, 10.438], [-14.089, 1.016, 10.438], [-22.424, 1.016, 10.438], [-7.338, 0.741, 10.53], [-15.674, 0.741, 10.53], [-24.01, 0.741, 10.53], [-7.6, 4.087, 10.88], [-15.935, 4.087, 10.88], [-24.271, 4.087, 10.88], [-2.906, 3.867, 10.928], [-11.242, 3.867, 10.928], [-19.578, 3.867, 10.928], [-3.278, 0.513, 11.217], [-11.613, 0.513, 11.217], [-19.949, 0.513, 11.217], [-4.184, 2.96, 11.312], [-12.52, 2.96, 11.312], [-20.856, 2.96, 11.312], [-4.594, 1.408, 11.488], [-12.93, 1.408, 11.488], [-21.266, 1.408, 11.488], [-8.035, 1.65, 11.67], [-16.37, 1.65, 11.67], [-24.706, 1.65, 11.67], [-0.061, 3.191, 11.965], [-8.396, 3.191, 11.965], [-16.732, 3.191, 11.965], [-1.648, 3.438, 11.833], [-9.984, 3.438, 11.833], [-18.319, 3.438, 11.833], [-5.142, 1.145, 12.986], [-13.478, 1.142, 12.985], [-21.81, 1.142, 12.987], [-7.952, 3.58, 13.462], [-16.289, 3.584, 13.462], [-24.624, 3.582, 13.462], [-3.064, 1.008, 14.587], [-11.397, 1.008, 14.582], [-19.739, 1.004, 14.6], [-4.654, 0.76, 14.474], [-12.987, 0.756, 14.472], [-21.328, 0.755, 14.476], [-4.989, 4.106, 14.772], [-13.321, 4.102, 14.772], [-21.664, 4.101, 14.774], [-0.15, 3.856, 14.963], [-8.48, 3.852, 14.966], [-16.818, 3.852, 14.965], [-0.552, 0.511, 15.147], [-8.886, 0.506, 15.149], [-17.225, 0.505, 15.156], [-1.457, 2.964, 15.291], [-9.786, 2.958, 15.296], [-18.124, 2.958, 15.292], [-1.83, 1.413, 15.543], [-10.164, 1.408, 15.542], [-18.501, 1.41, 15.55], [-5.44, 1.652, 15.565], [-13.777, 1.647, 15.562], [-22.124, 1.646, 15.561], [-5.701, 3.205, 15.914], [-14.037, 3.2, 15.911], [-22.383, 3.199, 15.911], [-7.285, 3.482, 15.98], [-15.621, 3.478, 15.976], [-23.965, 3.483, 15.979], [-2.23, 1.24, 17.091], [-10.573, 1.23, 17.087], [-18.898, 1.248, 17.1], [-5.063, 3.553, 17.345], [-13.404, 3.543, 17.346], [-21.753, 3.539, 17.348], [-1.418, 1.33, 19.611], [-9.758, 1.314, 19.608], [-18.108, 1.299, 19.632], [-2.634, 0.964, 18.624], [-10.973, 0.952, 18.621], [-19.315, 0.955, 18.627], [-2.995, 4.301, 18.804], [-11.332, 4.288, 18.798], [-19.673, 4.288, 18.784], [-6.929, 4.257, 19.815], [-15.273, 4.204, 19.83], [-23.595, 4.29, 19.811], [-7.404, 0.39, 18.598], [-15.774, 0.326, 18.614], [-24.069, 0.427, 18.597], [-7.716, 2.867, 19.732], [-16.028, 2.797, 19.774], [-24.397, 2.906, 19.748], [-8.161, 1.341, 19.728], [-16.511, 1.284, 19.749], [-24.829, 1.376, 19.729], [-3.919, 1.865, 19.025], [-12.259, 1.852, 19.024], [-20.6, 1.856, 19.029], [-4.332, 3.404, 18.77], [-12.669, 3.391, 18.768], [-21.011, 3.394, 18.766], [-5.356, 3.94, 19.906], [-13.692, 3.929, 19.904], [-22.027, 3.952, 19.901], [-7.555, 0.392, 20.95], [-15.912, 0.326, 20.967], [-24.209, 0.431, 20.949], [-28.959, 5.709, 23.442], [-25.436, 3.539, 23.509], [-21.797, 6.403, 23.438], [-18.24, 4.3, 23.506], [-14.664, 7.166, 23.535], [-11.075, 5.04, 23.482], [-32.56, 2.913, 23.561], [-29.98, 3.191, 25.065], [-26.468, 5.93, 25.103], [-22.866, 3.873, 25.037], [-19.31, 6.681, 25.097], [-15.726, 4.64, 25.126], [-12.116, 7.423, 25.094], [-33.593, 5.3, 25.147], [-30.927, 5.974, 27.681], [-27.355, 3.875, 27.681], [-23.782, 6.673, 27.681], [-20.21, 4.574, 27.681], [-16.637, 7.373, 27.681], [-13.065, 5.274, 27.681], [-9.492, 3.175, 27.681], [-28.546, 6.207, 29.294], [-24.973, 4.108, 29.294], [-21.401, 6.906, 29.294], [-17.828, 4.808, 29.294], [-14.256, 7.606, 29.294], [-10.683, 5.507, 29.294], [-32.118, 3.409, 29.294], [-29.736, 3.642, 31.692], [-26.164, 6.44, 31.692], [-22.592, 4.341, 31.692], [-19.019, 7.14, 31.692], [-15.446, 5.041, 31.692], [-11.874, 7.839, 31.692], [-33.309, 5.74, 31.692], [-30.927, 5.974, 33.305], [-27.355, 3.875, 33.305], [-23.782, 6.673, 33.305], [-20.21, 4.574, 33.305], [-16.637, 7.373, 33.305], [-13.065, 5.274, 33.305], [-9.492, 3.175, 33.305]]}, "notes_on_the_results": {"warnings": ["To fit the cell, the film is strained by over 7% in one direction, far more than a thick film would hold.", "The face's reconstructions come from short searches, so the film or the bare face may prefer yet another."], "why_null": "Values of work_of_adhesion_J_per_m2, work_to_part_J_per_m2, work_to_part_before_sides_relax_J_per_m2, work_to_part_by_PET_MAD_J_per_m2, given_back_as_sides_relax_J_per_m2, contact_angle_degrees, first_layer_above_highest_ceramic_atom_angstrom, first_layer_to_nearest_ceramic_atom, electron_barrier_with_HSE06_edges_eV and barrier_range_over_the_middle_atoms_eV that aren't known to be sound are left out."}, "run_times": ["search of a film's placings with PET-MAD (186 atoms): 160 s on 16 vCPUs (AMD EPYC).", "r²SCAN+rVV10 relaxation of a slab, 5 runs (42 to 186 atoms): 46 to 414 s each on 16 vCPUs (AMD EPYC, Intel Xeon).", "r²SCAN+rVV10 single point of a bare slab, 2 runs (144 atoms): 114 to 119 s each on 16 vCPUs (Intel Xeon).", "r²SCAN+rVV10 single point of a bare film in the DFT code, 2 runs (42 atoms): 25 to 74 s each on 16 vCPUs (AMD EPYC, Intel Xeon).", "r²SCAN+rVV10 single point of a joined cell, 2 runs (186 atoms): 97 to 178 s each on 16 vCPUs (AMD EPYC, Intel Xeon).", "r²SCAN+rVV10 single point of a crystal (12 atoms): 40 s on 16 vCPUs (Intel Xeon).", "HSE06 single point of a crystal (12 atoms): 16 s on 16 vCPUs (Intel Xeon).", "search of a film's placings with PET-MAD (186 atoms): 171 s on 16 vCPUs (Intel Xeon).", "r²SCAN+rVV10 relaxation of a joined cell (186 atoms): 296 s on 16 vCPUs (AMD EPYC).", "r²SCAN+rVV10 relaxation of a bare slab, 2 runs (144 atoms): 146 to 207 s each on 16 vCPUs (AMD EPYC, Intel Xeon).", "r²SCAN+rVV10 relaxation of a bare film in the DFT code, 2 runs (42 atoms): 47 to 227 s each on 16 vCPUs (AMD EPYC, Intel Xeon)."]}